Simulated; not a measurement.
{"formula": "MnAu2Br6", "space_group": "C2/c", "property": "plasma frequency and Fermi velocity", "method": {"name": "r²SCAN+U+rVV10 (U = 1.7 eV on Mn)", "program": "The DFT code and BoltzTraP2 26.3.1", "known_error": "In our tests on 28 metals, its plasma frequencies missed the measured ones by 13% in the median and were mostly too high, most of all in the magnets Fe and FeSn, at 1.7 and 2.6 times the measured."}, "notes": ["BoltzTraP2 interpolated the bands from 14274 irreducible k-points. The sums over the Fermi surface are at 300 K, without spin–orbit coupling. The plasma frequency is Drude's, unscreened. All electrons are taken to have one mean free path λ, which isn't calculated. Correlations that make electrons heavier are left out.", "These figures depend on the U, and this method can leave a real Mott insulator metallic.", "These are the figures of the magnetic order that is given, and can change much with that order.", "The remaining notes are on the crystal's structure and ground state.", "r²SCAN+U+rVV10 can choose the wrong magnetic order, or give one to a crystal that really has none."], "caution": "The crystal's structure or ground state is in some doubt; see the notes after the results.", "values": {"plasma_frequency_eV": 1.47, "rms_fermi_velocity_1e5_m_per_s": 2.12, "resistivity_times_mean_free_path_1e-16_ohm_m2": 52.5, "lowest_plasma_frequency_eV": 0.34, "highest_plasma_frequency_eV": 2.31, "resistivity_times_mean_free_path_along_best_axis_1e-16_ohm_m2": 22.0, "resistivity_times_mean_free_path_along_worst_axis_1e-16_ohm_m2": 730, "spin_polarisation_of_current_percent": -12}, "structure": {"cell": {"a": 10.894, "b": 13.291, "c": 7.111, "beta": 100.37}, "sites": [["Mn", "4e", 0, 0.0912, 0.25], ["Au", "8f", 0.1244, 0.4902, 0.2857], ["Br", "8f", 0.1367, 0.0589, 0.6645], ["Br", "8f", 0.133, 0.2146, 0.1259], ["Br", "8f", 0.1086, 0.373, 0.5488]], "relaxed_in": "r²SCAN+U+rVV10 (U = 1.7 eV on Mn)", "starting_structure": "a calculated one from the Alexandria database"}, "ground_state": {"method": "r²SCAN+U+rVV10", "program": "dft", "energy_above_hull_meV_per_atom": 132, "magnetic_order": "ferromagnetic", "kind_of_order_is_decided_in_this_method": false}, "notes_on_the_results": {"notes": ["The plasma frequency is 2.31 eV at 12° from a, 1.01 at 12° from the normal to the ab plane and 0.34 along b, with a root mean square of 1.47.", "The resistivity times λ is 22.0 × 10⁻¹⁶ Ω m² at 10° from a, 96.9 at 10° from the normal to the ab plane and 730 along b, with a harmonic mean of 52.5.", "The mean plasma frequency is 0.97 eV for the majority spin and 1.10 eV for the minority spin, which add in squares. In these sums the two spins have 0.22 and 0.29 states per eV and atom, with root-mean-square velocities of 2.15 and 2.10 × 10⁵ m/s. With one relaxation time, the current's spin polarisation is 12%, in favour of the minority spin.", "The remaining notes are on the crystal's structure and ground state.", "The crystal's relaxation moved far from the starting structure.", "The magnetic order is undecided, since the lowest states are too close to rank with confidence.", "The crystal comes out as a metal with its U, which suits insulators: a U favours moments, and an order of charges or orbitals that would open a gap can be missed."]}, "run_times": {"this_property": ["r²SCAN+U+rVV10 single point with band energies, 81 runs (18 atoms, 192 k-points, spin-polarised): from 82 s (bands at 348 k-points) to 4.4 min (bands at 354 k-points) on 16 vCPUs, summing to 3.4 h.", "BoltzTraP2, band interpolation and Boltzmann transport, 5 runs (18 atoms, 8 bands): from 3 s (60 irreducible k-points) to 44 s (2,670 irreducible k-points) on 4 vCPUs (AMD EPYC), summing to 60 s.", "BoltzTraP2, band interpolation and Boltzmann transport, 2 runs (18 atoms, 8 bands): 2.0 min (6,732 irreducible k-points) and 11 min (14,274 irreducible k-points) on 32 vCPUs.", "Together these used 62 vCPU-hours."]}}